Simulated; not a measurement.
{"formula": "CoRhIr", "space_group": "Imm2", "property": "optical response and colour of a metal", "method": {"name": "r²SCAN", "program": "dft", "known_error": "In our tests on 21 metals, its reflectance near 633 nm missed the measured one by 4 percentage points in the median, but by 19 to 28 in copper, TiN and AuAl₂, and in an earlier test by 38 in VN."}, "notes": ["The spectrum is that of independent particles, without local fields or spin–orbit coupling. The free electrons' damping isn't calculated, but taken as 0.1 eV. The transitions between bands are smeared by 0.1 eV, and their lifetimes, which would smooth peaks and dips, are left out.", "A reflectance is a flat surface's at normal incidence, and the colour is that of its mirror reflection in daylight. They and ε are means over polarisations. The film is free-standing and has that mean ε, and the sunlight is AM1.5G. The sphere is far smaller than the wavelength, and a value for a range is a mean over photon energy.", "These are the figures of the magnetic order that is given, and can change much with that order. The plasma energy and colour can be far off if the moments are false.", "The lowest plasmon is taken as the first energy at which ε₁ rises through zero with an ε₂ under 2, or under 5 if that zero is sharp.", "The remaining notes are on the crystal's structure and ground state.", "r²SCAN puts the magnetic metals Cr, Fe and Co too low in energy beside many of their compounds, so one that has been made can seem unstable, most of all where that element is among its competing phases.", "r²SCAN can give a metal moments that are too large, or that the real one lacks, and can choose the wrong order."], "caution": "The crystal's structure or ground state is in some doubt; see the notes after the results.", "values": {"unscreened_plasma_energy_of_free_electrons_eV": 5.72, "least_unscreened_plasma_energy_over_polarisations_eV": 5.02, "polarisation_of_plasmon_and_onset": "along a", "lowest_plasmon_eV": null, "interband_onset_eV": null, "reflectance_percent": {"450 nm": 73, "550 nm": 73, "633 nm": 72, "650 nm": 72}, "permittivity_at_633_nm": {"ε1": -18, "ε2": 42}, "interband_ε2": {"0.5 eV": 152, "0.75 eV": 111, "1 eV": 73, "1.25 eV": 56, "1.5 eV": 48, "2 eV": 40, "3 eV": 17, "5 eV": 5.7}, "plasmonic_quality_−ε1/ε2_at_633_nm": 0.42, "colour_CIELAB": {"L*": 88, "a*": 0, "b*": 0, "C*": 0}, "sunlight_absorbed_by_an_opaque_piece_percent": 25, "daylight_through_a_10_nm_film_percent": 9, "width_of_hyperbolic_range_eV": 0.0, "absorption_of_a_small_sphere_in_water_um2_per_um3": {"400 to 700 nm": 7.8, "700 to 1350 nm": 2.4}, "mean_interband_ε2_from_800_to_2500_nm": 82}, "structure": {"cell": {"a": 2.663, "b": 3.715, "c": 7.914}, "sites": [["Co", "2a", 0, 0, 0], ["Rh", "2a", 0, 0, 0.3325], ["Ir", "2a", 0, 0, 0.6613]], "relaxed_in": "r²SCAN", "starting_structure": "a calculated one from the Alexandria database"}, "ground_state": {"method": "r²SCAN", "program": "dft", "energy_above_hull_meV_per_atom": 86, "magnetic_order": "ferromagnetic", "kind_of_order_is_decided_in_this_method": false}, "notes_on_the_results": {"notes": ["The free electrons' plasma energy is 5.72 eV (6.7 along a, 5.4 along b and 5.0 along c). The plasmon is given for light polarised along a, where the crystal conducts best. That polarisation's ε₁ first rises through zero at 8.85 eV, but with an ε₂ of 2.8 that is too damped to count as a plasmon. With such a loss a zero counts only if its width is under a fifth of its energy, and this one's width is 4.87 eV. That polarisation has no plasmon up to 24 eV.", "For light polarised along a, the ε₂ of the transitions between bands is already over 1 at 0.3 eV, the lowest energy that is looked at, so no onset is given.", "At 633 nm, depending on the polarisation, it reflects 74% along a, 74% along b and 69% along c, a contrast of 5 points.", "The absorption of a small sphere of it in water has no strong, clear peak between 0.5 and 5 eV, but rises to 72 μm² per μm³ by 5 eV. The sphere's plasmon needs ε₁ near −3.5 and a small ε₂.", "The remaining notes are on the crystal's structure and ground state.", "The magnetic order is undecided, since the lowest states are too close to rank with confidence."]}, "run_times": {"this_property": ["r²SCAN single point with independent-particle optics (3 atoms, 5,184 k-points, 2,592-point k-mesh for the optics, 57 bands, k·p interpolation between the k-points, spin-polarised): 6.4 min on 4 vCPUs (Intel Xeon)."]}}